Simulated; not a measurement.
{"formula": "BaIrIn4", "space_group": "Pmma", "property": "vacancy", "of": {"defect": "Ba vacancy", "charge": 0}, "method": {"name": "r²SCAN supercell, relaxed in a fixed cell", "program": "dft", "known_error": "In 25 pure metals the vacancy's energy was 0.3 eV from the measured one on average and up to 1.1 eV off; no alloy or metallic compound was checked, and of magnetic compounds only two oxides, whose O vacancies were 0.3 and 0.9 eV too high."}, "notes": ["It is in a supercell of 48 atoms that repeats every 11.8 Å.", "In the compound the chemical potential of Ba is at most its element's, and wherever it is lower, the vacancy costs less by as much.", "The values leave out spin–orbit coupling."], "values": {"formation_energy_with_its_atom_put_in_its_element_eV": 2.97, "the_same_with_no_atom_moved_eV": 3.22, "element_as": "bcc Ba (space group Im-3m)", "change_of_net_moment_muB": 0.0}, "structure": {"cell": {"a": 8.705, "b": 4.416, "c": 8.006}, "sites": [["Ba", "2e", 0.25, 0, 0.395], ["Ir", "2e", 0.25, 0, 0.8191], ["In", "2a", 0, 0, 0], ["In", "2f", 0.25, 0.5, 0.0567], ["In", "4j", 0.0695, 0.5, 0.7055]], "relaxed_in": "r²SCAN", "starting_structure": "a measured one from the Crystallography Open Database"}, "ground_state": {"method": "r²SCAN", "program": "dft", "energy_above_hull_meV_per_atom": 2, "magnetic_order": "none"}, "notes_on_the_results": {"notes": ["Relaxing moves the nearest atoms: 1 Ir by under 0.01 Å; 12 In by 0.11 Å inwards on average.", "A learned potential (PET-OMat) gave DFT its first guess, and found no other low minimum by pushing the atoms around this vacancy."]}, "run_times": {"this_property": ["The learned potential PET-OMat, relaxations of a supercell with a vacancy (47 atoms, 1 defect position): 23 s on 16 vCPUs (Intel Xeon).", "r²SCAN relaxation in a fixed cell, 2 runs (16 k-points, 4 steps): 38 s (47 atoms) and 51 s (48 atoms) on 16 vCPUs (AMD EPYC).", "r²SCAN single point, 5 runs: from 18 s (12 atoms, 500 k-points) to 1.7 min (47 atoms, 5×5×5 k-mesh) on 16 vCPUs (AMD EPYC), summing to 4.0 min.", "r²SCAN single point (12 atoms, 64 k-points): 15 s on 4 vCPUs (AMD EPYC).", "Together these used 96 vCPU-minutes.", "Its runs, timed or not, include those on the perfect crystal, but not any shared ones behind its element's energy."]}}